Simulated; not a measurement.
{"subject": "Zn₂SnO₄ with Hf on 6.25% of the Sn sites (7.7×10²⁰ cm⁻³)", "series": ["Dopants on 6.25% of the Sn sites of Zn₂SnO₄ (7.7×10²⁰ cm⁻³)", "Hf on Sn in Zn₂SnO₄"], "host": {"name": "Zn₂SnO₄", "space_group": "P4_122", "conventional_vectors_ang": {"a": [6.133, 0.0, 0.0], "b": [0.0, 6.133, 0.0], "c": [0.0, 0.0, 8.615]}, "about": "Its lattice was relaxed beforehand in our DFT code, with r²SCAN. It's an inverse spinel with its octahedral Zn and Sn ordered.", "conduction_edge_at": "Γ", "valence_edge_at": "0.56 of the way from Γ to Z"}, "cell": {"about": "One neutral dopant in a periodic cell with the undoped lattice, so the dopants form an ordered array, all of them substitutional, with no pairs, clusters or compensating defects. It doesn't show whether so much can be dissolved, or how much of it would be active in a real sample. In particular, one neutral dopant can't form a negative DX centre by taking another's electron.", "formula": "Zn32Sn15O64Hf", "nearest_dopants_apart_ang": 12.2, "vectors_ang": [[6.133, 6.133, 8.615], [6.133, -6.133, -8.615], [-6.133, 6.133, -8.615]]}, "structure": {"method": "r²SCAN in VASP 6.6.1 (our patched build), on a k-mesh of 3×3×3, through Γ, with our own optimiser. PBEsol first relaxed 6 starts with no symmetry in a cell of 56 atoms: the dopant on its site, with its neighbours moved out or in, with a bond broken in either of two ways, and shaken. r²SCAN then relaxed the lowest few there, each with the symmetry that it nearly had, and the best once more with no symmetry and a bond stretched. The lowest, and up to three others that might be lower at this concentration, were then relaxed in this cell. A form with less symmetry is taken only if it's lower by about 0.03 eV. In r²SCAN, a dopant whose valence differs from the replaced atom's began with a moment, and unless one is given lost it, or was lower without it. A hybrid's own relaxation, which wasn't run, might trap a carrier that this leaves free.", "site": "Sn site, beside 6 O", "point_group": "2", "keeps_the_site's_symmetry": true, "dopant's_move_ang": 0.06, "bonds_ang": ["O 2.010", "O 2.010", "O 2.081", "O 2.081", "O 2.161", "O 2.161"], "the_replaced_atom's_bonds_ang": ["O 2.035", "O 2.035", "O 2.080", "O 2.080", "O 2.112", "O 2.112"], "atoms_near_the_dopant_ang": ["Hf 0.000 0.000 0.000", "O 1.502 -1.335 0.029", "O -1.502 -1.335 -0.029", "O 0.125 0.224 2.065", "O -0.125 0.224 -2.065", "O 1.490 1.563 0.085", "O -1.490 1.563 -0.085", "Zn -3.060 0.025 0.006", "Zn 3.060 0.025 -0.006", "Zn 1.696 -1.368 2.160", "Zn -1.696 -1.368 -2.160", "Sn 1.626 1.706 2.145", "Sn -1.626 1.706 -2.145", "Zn -1.522 -2.955 1.088", "Zn 1.522 -2.955 -1.089", "Zn -1.506 0.191 3.235", "Zn 1.506 0.191 -3.235", "O 2.996 0.195 2.093", "O -2.996 0.195 -2.093", "O 0.143 -2.939 2.234", "O -0.143 -2.939 -2.234", "Zn -1.516 3.198 1.067", "Zn 1.516 3.198 -1.067", "O 3.125 0.198 -2.100", "O -3.125 0.198 2.100", "O 0.136 3.196 2.237", "O -0.136 3.196 -2.237"]}, "lattice_strain": {"method": "r²SCAN in VASP 6.6.1 (our patched build): the doped cell's stress, less the undoped cell's and corrected for the plane waves' cutoff and the forces left on its atoms, over the host's stiffness. This is the strain that would free the cell, to first order, averaged over the dopant's orientations. It includes the free carriers' own effect. The bands below are at the undoped lattice, and the gap's further change is the undoped host's under this strain, in r²SCAN.", "known_error": "Against measured lattices, for 17 dopants in Si, Ge, diamond, GaAs, GaSb and two oxides, the median error in the strain over the dopants' density was 0.25 Å³, or 9%, with every sign right, which passed our check. In those oxides, Nb's in SrTiO₃ was 1% too large, and Sn's in In₂O₃ 37% too small. It has no layered host.", "mean_linear_strain_percent": 0.011, "by_axis_percent": {"across c": 0.023, "along c": -0.011}, "linear_strain_over_the_dopants'_density_ang3": 0.15, "gap's_further_change_eV": -0.001}, "bands": {"method": "Each method is a self-consistent run in VASP 6.6.1 (our patched build) on the structure above, with a Gaussian smearing of 0.08 eV and no spin–orbit coupling. Our own script unfolds its orbitals by projecting them on the host's Bloch states. A doped cell's band edge is where most of the weight of the host's edge state has gone, so the dopant's own states may lie in the gap beyond it. Where the dopant splits degenerate states, an edge or valley is the mean of those that fold onto one k-point of the cell. Changes are from the same cell with no dopant, and an edge's own shift is against the mean potential at the cores of the host's atoms beyond the dopant's neighbours. A share on an atom is that of the weight within all the atoms' spheres. Carriers count as free where over half of their orbital (or 35%, if that gives a whole number of them) lies on the host's few states nearest the edge, or nearly all on its nearest dozen, and the edge itself holds some. Two filled orbitals that share one such state evenly count as one. The plane waves reach 430 eV, with the PAW files Hf_pv, O_GW, Sn_d and Zn_GW. The array folds host states near the conduction edge onto each other, and the dopant's self-consistent potential mixes them. The scattering potential is the root-mean-square matrix element between those that first become nearly level, about 1.11 eV from the edge and 0.63 Å⁻¹ apart, times the cell's volume. Where a second band is nearly level at the same wavevector, the mean includes the element with it too, which may be zero by symmetry. In the Born approximation the rate of scattering between them goes as its square. It isn't a mobility, and says nothing of scattering between other states. It's left out where the dopant mixes them strongly with further levels.", "known_error": "It missed our check on the differences between one host's dopants. In our tests on F in ZnO and Al in Si, a cutoff of 620 eV with finer grids moved the meta-GGAs' change of gap, Fermi level and mass by at most 1%. For Al in 54 atoms of Si, a finer k-mesh moved HSE06's by 3%, 1% and under 1%. The array's shape matters. For 147 dopants in two shapes of cell, scaled to one concentration, r²SCAN's change of gap differed by a median of 0.012 eV (28% of it), and for one in ten by over 0.04 eV, or more than its own size.", "r²SCAN, a meta-GGA": {"k_mesh": "3×3×3, through Γ", "spin": "It was run without spin.", "outcome": "It gives no free carriers.", "undoped_gap_eV": 2.006, "gap_change_eV": 0.079, "conduction_edge": {"shift_eV": 0.074, "weight_kept_percent": 98, "on_the_dopant_percent": 0.5}, "valence_edge": {"shift_eV": -0.005, "weight_kept_percent": 99, "on_the_dopant_percent": 0.1}, "gap_between_the_cell's_filled_and_empty_bands_at_the_k_points_run_eV": 2.078, "conduction_band_at_the_level_that_one_electron_for_each_dopant_would_reach": {"slope_over_the_undoped_band's": 0.99, "with_only_the_seven_nearest_put_down_to_the_array": 0.99, "with_the_array's_own_slowing": 0.98, "weight_kept_percent": 98, "on_the_dopant_percent": 0.3, "on_the_replaced_atom_when_undoped_percent": 1.3}, "scattering_potential_for_electrons_eV_ang3": 50.0}, "TASK, a meta-GGA made for band gaps": {"k_mesh": "3×3×3, through Γ", "spin": "It was run without spin.", "outcome": "It gives no free carriers.", "undoped_gap_eV": 2.894, "gap_change_eV": 0.084, "conduction_edge": {"shift_eV": 0.078, "weight_kept_percent": 98, "on_the_dopant_percent": 0.4}, "valence_edge": {"shift_eV": -0.005, "weight_kept_percent": 100, "on_the_dopant_percent": 0.1}, "gap_between_the_cell's_filled_and_empty_bands_at_the_k_points_run_eV": 2.97, "conduction_band_at_the_level_that_one_electron_for_each_dopant_would_reach": {"slope_over_the_undoped_band's": 0.99, "with_only_the_seven_nearest_put_down_to_the_array": 0.99, "with_the_array's_own_slowing": 0.97, "weight_kept_percent": 97, "on_the_dopant_percent": 0.3, "on_the_replaced_atom_when_undoped_percent": 1.5}, "scattering_potential_for_electrons_eV_ang3": 59.0}, "LAK, a meta-GGA made for gaps and bonding": {"k_mesh": "3×3×3, through Γ", "spin": "It was run without spin.", "outcome": "It gives no free carriers.", "undoped_gap_eV": 2.267, "gap_change_eV": 0.076, "conduction_edge": {"shift_eV": 0.072, "weight_kept_percent": 98, "on_the_dopant_percent": 0.5}, "valence_edge": {"shift_eV": -0.005, "weight_kept_percent": 100, "on_the_dopant_percent": 0.1}, "gap_between_the_cell's_filled_and_empty_bands_at_the_k_points_run_eV": 2.337, "conduction_band_at_the_level_that_one_electron_for_each_dopant_would_reach": {"slope_over_the_undoped_band's": 0.99, "with_only_the_seven_nearest_put_down_to_the_array": 0.99, "with_the_array's_own_slowing": 0.98, "weight_kept_percent": 98, "on_the_dopant_percent": 0.3, "on_the_replaced_atom_when_undoped_percent": 1.4}, "scattering_potential_for_electrons_eV_ang3": 49.0}, "no_result": {"HSE06": "It wasn't run in this cell."}, "agreement": "The methods agree on the number of free carriers. At the undoped lattice the gap widens in r²SCAN, TASK and LAK."}, "run_times": ["PBEsol relaxation of a doped cell in VASP, 6 runs (56 atoms): 237 to 535 s each on 8 vCPUs (AMD EPYC, Intel Xeon).", "r²SCAN relaxation of a doped cell in VASP, 3 runs (56 to 112 atoms): 846 to 4,914 s each on 32 vCPUs (AMD EPYC, Intel Xeon).", "r²SCAN bands of the doped cell in VASP (112 atoms): 2,196 s on 32 vCPUs (Intel Xeon).", "r²SCAN bands of the undoped cell in VASP (112 atoms): 1,622 s on 32 vCPUs (AMD EPYC).", "TASK bands of the doped cell in VASP (112 atoms): 2,276 s on 32 vCPUs (AMD EPYC).", "TASK bands of the undoped cell in VASP (112 atoms): 1,733 s on 32 vCPUs (Intel Xeon).", "LAK bands of the doped cell in VASP (112 atoms): 1,939 s on 32 vCPUs (AMD EPYC).", "LAK bands of the undoped cell in VASP (112 atoms): 1,839 s on 32 vCPUs (AMD EPYC).", "r²SCAN stress of the doped cell in VASP (112 atoms): 3,185 s on 32 vCPUs (AMD EPYC).", "r²SCAN stress of the undoped cell in VASP (112 atoms): 1,840 s on 32 vCPUs (Intel Xeon)."]}